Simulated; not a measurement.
{"formula": "RhSbSe3", "space_group": "Pnma", "property": "Bader charges", "method": {"name": "r²SCAN, with Bader's analysis of the density", "program": "our DFT code", "known_error": "In our tests on over 100 crystals, our DFT code's and VASP's mean charges of an element differed by 0.01 e in the median, and by about 0.3 e at most, in perchlorates, where our DFT code's match a calculation with all the electrons."}, "notes": ["Sites are numbered by element in the order of the structure's list, and are given only where an element's atoms differ by 0.05 e or more.", "A Bader charge is not an oxidation state: in a salt it's usually smaller, and in an alloy it also counts how the atoms share the space.", "Our own script averages the atoms' charges, and gives any maximum of the density on a bond between two like atoms of a non-metal or metalloid to those atoms.", "The values leave out spin–orbit coupling."], "caution": "The crystal's structure or ground state is in some doubt; see the notes after the results.", "structure": {"cell": {"a": 9.211, "b": 3.828, "c": 13.118}, "sites": [["Rh", "4c", 0.1635, 0.25, 0.047], ["Sb", "4c", 0.013, 0.25, 0.666], ["Se", "4c", 0.1752, 0.25, 0.4911], ["Se", "4c", 0.2963, 0.25, 0.2111], ["Se", "4c", 0.4948, 0.25, 0.602]], "relaxed_in": "r²SCAN", "starting_structure": "a calculated one from the Alexandria database"}, "values": {"mean_charges_e": {"Rh": 0.35, "Sb": 0.94, "Se": -0.43}, "charges_of_unlike_sites_e": {"Se1": -0.48, "Se2": -0.48, "Se3": -0.32}, "mean_basin_volumes_Å3": {"Rh": 15.9, "Sb": 24.2, "Se": 25.2}}, "ground_state": {"method": "r²SCAN", "program": "our DFT code", "energy_above_hull_meV_per_atom": 24, "magnetic_order": "none"}, "notes_on_the_results": {"notes": ["The remaining notes are on the crystal's structure and ground state.", "Without spin–orbit coupling, a narrow gap in r²SCAN of a compound of Sb, Te, Hg or Tl can be too wide as well as too narrow."]}, "run_times": {"this_property": ["Our DFT code, r²SCAN single point with Bader charges (20 atoms, 84 k-points): 68 s on 4 vCPUs (AMD EPYC)."]}}